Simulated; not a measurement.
{"subject": "A step of wet etching: the Si–C bond of Si(OH)₃–CH₂SiH₃, attacked in water by HF₂⁻, with 3 further water molecules", "context": "The cluster is a free molecule that stands for one site of SiC or SiCO, with no lattice to hold it. The etchant is met in buffered and dilute HF. Clusters and etchants are crossed systematically, so this needn't be a workable etch, and one step's rate isn't a film's etch rate.", "cluster_smiles": "O[Si:1](O)(O)[CH2:2][SiH3]", "etchant_smiles": "[F-:3].F", "numbered_atoms": "1 is the centre, 2 leaves it, and 3 or an atom like it attacks. Protons on N, O, S and halogens are free to move, so the names are of the starting forms.", "total_charge": -1, "method": {"search": "A learned potential (OrbMol-v2), with a correction for the solvent that we fitted to DFT, searched at random for the complexes, intermediates and saddles, with protons passing directly or by way of the other molecules. It kept only paths on which the named etchant breaks the named bond, though a water may bind the centre too, and which leave the cluster's other bonds whole. So an attack by another of the molecules, on another bond or on a capping group may be faster. Most of that search ran on a quicker network that we taught to copy the potential, which then refined the lowest. All structures are closed shells, so no path by way of radicals, or of the solid's own electrons and holes, was searched.", "structures_and_vibrations": "B3LYP-D4 in PySCF, in a C-PCM continuum of water with SMD's radii (but at least 2 Å for metals), then converged the lowest candidates, followed each saddle downhill to both its ends by relaxations in short steps, and gave the vibrations, by differences of its forces. Its basis is def2-SVP on H to F, and def2-TZVP on heavier atoms without the main groups' f functions, with diffuse functions on N, chalcogens and halogens. Every structure, vibration and energy here is from DFT or beyond. ", "energies": "Final energies are single points by PySCF, in the def2-TZVPD basis with density fitting, in SMD's continuum of water at 25 °C, with SMD18's radii for Br and I and at least 2 Å for each metal. Elements past Kr have def2's scalar-relativistic core potentials, and there is no other relativity, no spin–orbit coupling and no counterpoise correction. The second continuum is C-PCM, with 1.2 times the van der Waals radii (1.32 Å for H, and at least 2.4 Å for metals) and no surface tensions. The values in a vacuum are on the same structures. There most ions with two or more negative charges don't bind their last electrons, which only the basis holds in. CCSD(T) is a composite estimate of its basis limit in a vacuum, with ωB97M-V's solvation energy added: Hartree–Fock in quadruple zeta, MP2's correlation extrapolated from triple and quadruple zeta (both by PySCF), and Psi4's DLPNO-CCSD(T) less its local MP2 in triple zeta, with its normal cut-offs, but for a tight one on pairs and looser ones on triples. The bases are jun-cc-pV(n+d)Z for H, B to F and Al to Cl, cc-pwCVnZ for the d block, and aug-cc-pwCVnZ less its highest diffuse shell for the heavier p block, with core potentials from Cu on. The d block's outer cores and the heavier p block's d shells are correlated, and other cores are frozen. On 14 small reactions of ours, the local approximation was 0.014 eV (0.6% of their mean size) from canonical CCSD(T) on average, and at most 0.04 eV (3%), and bound every complex a little too weakly.", "charges_and_bond_orders": "Charges, Wiberg's bond orders (both in intrinsic atomic orbitals) and frontier levels are ωB97M-V's in SMD. Atoms are numbered by their lines in that point's own structure, and angles are in degrees.", "free_energies": "A free energy adds to each method's energy the zero-point and thermal terms of a rigid rotor and harmonic oscillator, with Grimme's free-rotor entropy for soft modes, at 1 mol/L. Each state is the lowest arrangement that was found for it, with no symmetry number or entropy of conformers, so values are for one bond. Changes of conformer and of hydrogen bonds, the moves of protons away from an intermediate's centre or within the reactants' and products' complexes, and a metal's uptake of water are all taken to be fast.", "barriers_and_rates": "The barrier is the largest rise in free energy along the path, from the separate reactants, their complex, or any intermediate that is reached before that rise's top. B3LYP-D4, with estimated thermal terms, judges which minima off the path are so reached. But where such a minimum seemed deep enough to raise the barrier, and its way in lay within about 30 kJ/mol of that top, ωB97M-V at 25 °C settles it for all methods. Every method's barrier is along the path that is lowest by ωB97M-V, which needn't be its own lowest. Rates are Eyring's, with no tunnelling or recrossing. The continuum is that of pure water at 25 °C at every temperature, which is a rough stand-in for a hot or concentrated bath, and its own entropy is counted in the energy. Bringing molecules together costs a gas's entropy here, so a barrier from the separate reactants probably grows too fast with temperature, by roughly 15 kJ/mol in 100 K, and these rates give no reliable activation energy."}, "known_errors": "These calculations missed their check against measurements, in every method. On 31 measured rates of molecules in water, ωB97M-V's barriers are 13 kJ/mol (17%) off on average, which is over a hundredfold in rate. It orders 49 of 53 clearly different pairs of molecules' rates rightly, but its differences are about as far off as the measured ones are large. Against 19 etch rates of Si, Ge and their compounds, each taken as one site's barrier, it's 27 kJ/mol (30%) off, and orders only 16 of 21 clear pairs rightly, so it doesn't predict selectivities. Its 22 activation energies are 30 kJ/mol (51%) too low on average. No molecule tested an oxidation, fluoride's attack on Si, or any bond of Si or Ge but Si–O, and nothing tested HfO₂, ZrO₂, a low-k film or any III–V compound but AlN. In our own tests, three new searches in place of the one, with an earlier and less thorough way of following them up, moved 102 barriers by 4 kJ/mol (6%) on average, 13 of them by over 10, and by at most 26. Converging and vibrating the structures again in a triple-zeta basis on every atom moved 21 smaller cases' barriers by 1.2 kJ/mol (1.4%) on average, and by at most 4. The forces leave out the grid's response. Adding it, on a finer grid, moved 34 structures' free energies by 0.3 kJ/mol on average (0.4% of a typical barrier), and by at most 3.", "separate_reactants": {"about": "The zero of every level is the cluster alone at 1 mol/L, and the etchant together with its waters at 1 mol/L, each in the continuum. The etchant's waters are arranged as in a further search, for forms with fewer hydrogen bonds, whose softer vibrations lower the free energy. ", "cluster": {"centre": "Si2", "centre's_charge": 1.86, "centre's_neighbours": [{"atoms": "Si2–C5", "group": "CH₂(Si), which leaves", "length_ang": 1.842, "bond_order": 0.78, "charge": -1.14}, {"atoms": "Si2–O1", "group": "OH", "length_ang": 1.65, "bond_order": 0.75, "charge": -0.92, "hydrogen_bonds_accepted": 0, "angle_from_the_leaving_atom": 107}, {"atoms": "Si2–O3", "group": "OH", "length_ang": 1.645, "bond_order": 0.75, "charge": -0.92, "hydrogen_bonds_accepted": 0, "angle_from_the_leaving_atom": 108}, {"atoms": "Si2–O4", "group": "OH", "length_ang": 1.652, "bond_order": 0.75, "charge": -0.91, "hydrogen_bonds_accepted": 0, "angle_from_the_leaving_atom": 115}], "highest_filled_eV": -10.857, "lowest_empty_eV": 0.716}, "etchant_with_its_waters": {"molecules": "HF₂⁻ + 3 H₂O", "highest_filled_eV": -11.33, "imaginary_modes_counted_as_real_per_cm": ["52i"]}}, "mechanism": "associative: the centre takes a new group, and the bond breaks afterwards", "lowest_path_found": [{"point": "the reactants' complex", "molecules": "Si₂CH₈O₃ + HF₂⁻ + 3 H₂O", "free_energy_at_25_C_kJ_per_mol": {"ωB97M-V": 20.1, "PBE0-D3(BJ)": 15.1, "r²SCAN-D4": 7.2, "LC-ωPBE-D3(BJ)": 27.2, "CCSD(T)": 26.4, "ωB97M-V in C-PCM": 12.0}, "energy_without_thermal_terms_by_ωB97M-V_kJ_per_mol": -63.1, "centre": "Si2", "centre's_charge": 1.82, "centre's_neighbours": [{"atoms": "Si2–C5", "group": "CH₂(Si), which leaves", "length_ang": 1.848, "bond_order": 0.78, "charge": -1.13}, {"atoms": "Si2–O1", "group": "OH", "length_ang": 1.643, "bond_order": 0.77, "charge": -0.94, "hydrogen_bonds_accepted": 0, "angle_from_the_leaving_atom": 108}, {"atoms": "Si2–O3", "group": "OH", "length_ang": 1.645, "bond_order": 0.77, "charge": -0.94, "hydrogen_bonds_accepted": 0, "angle_from_the_leaving_atom": 108}, {"atoms": "Si2–O4", "group": "OH", "length_ang": 1.658, "bond_order": 0.72, "charge": -0.91, "hydrogen_bonds_accepted": 1, "angle_from_the_leaving_atom": 112}]}, {"point": "saddle 1", "what": "Between the two ends of its descents, Si2–F7 forms.", "unstable_mode_per_cm": "143i", "that_mode_mostly_changes": ["Si2–F7"], "free_energy_at_25_C_kJ_per_mol": {"ωB97M-V": 68.3, "PBE0-D3(BJ)": 72.9, "r²SCAN-D4": 61.6, "LC-ωPBE-D3(BJ)": 77.9, "CCSD(T)": 75.0, "ωB97M-V in C-PCM": 64.4}, "energy_without_thermal_terms_by_ωB97M-V_kJ_per_mol": -14.3, "centre": "Si2", "centre's_charge": 1.81, "centre's_neighbours": [{"atoms": "Si2–C5", "group": "CH₂(Si), which leaves", "length_ang": 1.858, "bond_order": 0.76, "charge": -1.12}, {"atoms": "Si2–O1", "group": "OH", "length_ang": 1.673, "bond_order": 0.69, "charge": -0.84, "hydrogen_bonds_accepted": 1, "angle_from_the_leaving_atom": 118}, {"atoms": "Si2–O3", "group": "OH", "length_ang": 1.666, "bond_order": 0.73, "charge": -0.92, "hydrogen_bonds_accepted": 0, "angle_from_the_leaving_atom": 120}, {"atoms": "Si2–O4", "group": "OH", "length_ang": 1.69, "bond_order": 0.67, "charge": -0.94, "hydrogen_bonds_accepted": 0, "angle_from_the_leaving_atom": 99}, {"atoms": "Si2–F7", "group": "F", "length_ang": 2.232, "bond_order": 0.2, "charge": -0.66, "hydrogen_bonds_accepted": 2, "angle_from_the_leaving_atom": 83}]}, {"point": "intermediate 1", "what": "an adduct", "molecules": "Si₂CH₈O₃F⁻ + HF + 3 H₂O", "free_energy_at_25_C_kJ_per_mol": {"ωB97M-V": 45.2, "PBE0-D3(BJ)": 47.8, "r²SCAN-D4": 37.1, "LC-ωPBE-D3(BJ)": 52.2, "CCSD(T)": 49.3, "ωB97M-V in C-PCM": 41.6}, "energy_without_thermal_terms_by_ωB97M-V_kJ_per_mol": -35.7, "centre": "Si2", "centre's_charge": 1.81, "centre's_neighbours": [{"atoms": "Si2–C5", "group": "CH₂(Si), which leaves", "length_ang": 1.873, "bond_order": 0.75, "charge": -1.12}, {"atoms": "Si2–O1", "group": "OH", "length_ang": 1.817, "bond_order": 0.48, "charge": -0.81, "hydrogen_bonds_accepted": 1, "angle_from_the_leaving_atom": 94}, {"atoms": "Si2–O3", "group": "OH", "length_ang": 1.691, "bond_order": 0.69, "charge": -0.88, "hydrogen_bonds_accepted": 1, "angle_from_the_leaving_atom": 119}, {"atoms": "Si2–O4", "group": "OH", "length_ang": 1.679, "bond_order": 0.71, "charge": -0.91, "hydrogen_bonds_accepted": 0, "angle_from_the_leaving_atom": 121}, {"atoms": "Si2–F7", "group": "F", "length_ang": 1.788, "bond_order": 0.43, "charge": -0.63, "hydrogen_bonds_accepted": 1, "angle_from_the_leaving_atom": 91}]}, {"point": "saddle 2", "what": "Between the two ends of its descents, Si2–C5 breaks, H13 moves from O3 to C5, H24 moves from F7 to O11 and H26 moves from O11 to O3.", "unstable_mode_per_cm": "302i", "that_mode_mostly_changes": ["C5–H13"], "free_energy_at_25_C_kJ_per_mol": {"ωB97M-V": 152.7, "PBE0-D3(BJ)": 146.3, "r²SCAN-D4": 135.0, "LC-ωPBE-D3(BJ)": 170.4, "CCSD(T)": 157.1, "ωB97M-V in C-PCM": 145.8}, "energy_without_thermal_terms_by_ωB97M-V_kJ_per_mol": 77.8, "centre": "Si2", "centre's_charge": 1.96, "centre's_neighbours": [{"atoms": "Si2–C5", "group": "CH₂(Si), which leaves", "length_ang": 2.801, "bond_order": 0.14, "charge": -1.23}, {"atoms": "Si2–O1", "group": "OH", "length_ang": 1.638, "bond_order": 0.76, "charge": -0.91, "hydrogen_bonds_accepted": 0, "angle_from_the_leaving_atom": 84}, {"atoms": "Si2–O3", "group": "OH", "length_ang": 1.645, "bond_order": 0.73, "charge": -0.92, "hydrogen_bonds_accepted": 1, "angle_from_the_leaving_atom": 72}, {"atoms": "Si2–O4", "group": "OH", "length_ang": 1.648, "bond_order": 0.72, "charge": -0.88, "hydrogen_bonds_accepted": 1, "angle_from_the_leaving_atom": 84}, {"atoms": "Si2–F8", "group": "F", "length_ang": 1.623, "bond_order": 0.6, "charge": -0.6, "hydrogen_bonds_accepted": 0, "angle_from_the_leaving_atom": 174}], "other_changing_bonds": [{"atoms": "O3–H13", "length_ang": 1.026, "bond_order": 0.66}, {"atoms": "C5–H13", "length_ang": 1.853, "bond_order": 0.15}, {"atoms": "F7–H24", "length_ang": 1.042, "bond_order": 0.52}, {"atoms": "O11–H24", "length_ang": 1.356, "bond_order": 0.3}]}, {"point": "the products' complex", "molecules": "SiH₃O₃F + SiCH₆ + F⁻ + 3 H₂O", "free_energy_at_25_C_kJ_per_mol": {"ωB97M-V": -74.6, "PBE0-D3(BJ)": -71.9, "r²SCAN-D4": -88.9, "LC-ωPBE-D3(BJ)": -64.1, "CCSD(T)": -72.6, "ωB97M-V in C-PCM": -82.4}, "energy_without_thermal_terms_by_ωB97M-V_kJ_per_mol": -149.0, "centre": "Si2", "centre's_charge": 1.98, "centre's_neighbours": [{"atoms": "Si2–C5", "group": "CH₃(Si), which leaves", "length_ang": 4.264, "bond_order": 0, "charge": -0.88}, {"atoms": "Si2–O1", "group": "OH", "length_ang": 1.622, "bond_order": 0.78, "charge": -0.95, "hydrogen_bonds_accepted": 0}, {"atoms": "Si2–O3", "group": "OH", "length_ang": 1.626, "bond_order": 0.78, "charge": -0.95, "hydrogen_bonds_accepted": 0}, {"atoms": "Si2–O4", "group": "OH", "length_ang": 1.616, "bond_order": 0.79, "charge": -0.95, "hydrogen_bonds_accepted": 0}, {"atoms": "Si2–F7", "group": "F", "length_ang": 1.617, "bond_order": 0.6, "charge": -0.6, "hydrogen_bonds_accepted": 0}]}], "barrier": {"at_25_C_kJ_per_mol": {"ωB97M-V": 152.7, "PBE0-D3(BJ)": 146.3, "r²SCAN-D4": 135.0, "LC-ωPBE-D3(BJ)": 170.4, "CCSD(T)": 157.1, "ωB97M-V in C-PCM": 145.8}, "range_over_the_methods_kJ_per_mol": 35.4, "that_range_as_percent_of_ωB97M-V's_barrier": 23, "by_ωB97M-V_it_runs": "from the separate reactants to saddle 2", "its_parts_by_ωB97M-V_kJ_per_mol": {"energy_in_a_vacuum": -23.5, "the_continuum": 101.3, "zero_point_energy": 9.7, "thermal_enthalpy": -8.0, "minus_T_times_entropy": 73.2}, "the_same_rise_by_the_structures'_B3LYP-D4_kJ_per_mol": 173.7}, "rates": [{"celsius": 25, "barrier_by_ωB97M-V_kJ_per_mol": 152.7, "log10_of_the_rate_per_second_with_1_mol_per_L_of_etchant": {"ωB97M-V": -14.0, "PBE0-D3(BJ)": -12.8, "r²SCAN-D4": -10.9, "LC-ωPBE-D3(BJ)": -17.1, "CCSD(T)": -14.7, "ωB97M-V in C-PCM": -12.7}, "log10_of_the_dilute_rate_constant_from_the_separate_reactants_by_ωB97M-V_L_per_mol_s": -14.0}, {"celsius": 80, "barrier_by_ωB97M-V_kJ_per_mol": 165.6, "log10_of_the_rate_per_second_with_1_mol_per_L_of_etchant": {"ωB97M-V": -11.6, "PBE0-D3(BJ)": -10.7, "r²SCAN-D4": -9.0, "LC-ωPBE-D3(BJ)": -14.3, "CCSD(T)": -12.3, "ωB97M-V in C-PCM": -10.6}}], "another_path": {"mechanism": "dissociative: the bond breaks before the new group binds", "points": ["the reactants' complex", {"point": "saddle 3", "what": "Between the two ends of its descents, Si2–C5 breaks, H14 moves from O4 to F8 and H20 moves from F8 to C5.", "unstable_mode_per_cm": "386i", "that_mode_mostly_changes": ["F8–H20", "C5–H20"], "free_energy_at_25_C_kJ_per_mol": {"ωB97M-V": 183.3, "PBE0-D3(BJ)": 173.7, "r²SCAN-D4": 157.8, "LC-ωPBE-D3(BJ)": 184.9, "CCSD(T)": 195.4, "ωB97M-V in C-PCM": 180.7}, "energy_without_thermal_terms_by_ωB97M-V_kJ_per_mol": 110.9, "centre": "Si2", "centre's_charge": 1.91, "centre's_neighbours": [{"atoms": "Si2–C5", "group": "CH₃(Si), which leaves", "length_ang": 1.954, "bond_order": 0.49, "charge": -1.11}, {"atoms": "Si2–O1", "group": "OH", "length_ang": 1.625, "bond_order": 0.78, "charge": -0.92, "hydrogen_bonds_accepted": 1, "angle_from_the_leaving_atom": 107}, {"atoms": "Si2–O3", "group": "OH", "length_ang": 1.611, "bond_order": 0.84, "charge": -0.94, "hydrogen_bonds_accepted": 0, "angle_from_the_leaving_atom": 108}, {"atoms": "Si2–O4", "group": "OH", "length_ang": 1.631, "bond_order": 0.78, "charge": -0.91, "hydrogen_bonds_accepted": 0, "angle_from_the_leaving_atom": 108}], "other_changing_bonds": [{"atoms": "C5–H20", "length_ang": 1.25, "bond_order": 0.55}, {"atoms": "F8–H14", "length_ang": 1.886, "bond_order": 0.06}, {"atoms": "F8–H20", "length_ang": 1.356, "bond_order": 0.23}]}, {"point": "intermediate 2", "what": "an intermediate with the bond broken and nothing in its place", "molecules": "SiH₂O₃ + SiCH₆ + F⁻ + HF + 3 H₂O", "free_energy_at_25_C_kJ_per_mol": {"ωB97M-V": 137.5, "PBE0-D3(BJ)": 125.2, "r²SCAN-D4": 108.8, "LC-ωPBE-D3(BJ)": 143.6, "CCSD(T)": 147.7, "ωB97M-V in C-PCM": 133.6}, "energy_without_thermal_terms_by_ωB97M-V_kJ_per_mol": 73.6, "centre": "Si2", "centre's_charge": 1.87, "centre's_neighbours": [{"atoms": "Si2–C5", "group": "CH₃(Si), which leaves", "length_ang": 3.732, "bond_order": 0, "charge": -0.89}, {"atoms": "Si2–O1", "group": "OH", "length_ang": 1.576, "bond_order": 0.96, "charge": -0.97, "hydrogen_bonds_accepted": 0, "angle_from_the_leaving_atom": 139}, {"atoms": "Si2–O3", "group": "O", "length_ang": 1.571, "bond_order": 0.98, "charge": -1.0, "hydrogen_bonds_accepted": 2, "angle_from_the_leaving_atom": 75}, {"atoms": "Si2–O4", "group": "OH", "length_ang": 1.608, "bond_order": 0.83, "charge": -0.92, "hydrogen_bonds_accepted": 0, "angle_from_the_leaving_atom": 79}]}, {"point": "saddle 4", "what": "Between the two ends of its descents, Si2–F8 forms.", "unstable_mode_per_cm": "64i", "that_mode_mostly_changes": ["Si2–F8"], "free_energy_at_25_C_kJ_per_mol": {"ωB97M-V": 157.8, "PBE0-D3(BJ)": 156.9, "r²SCAN-D4": 137.0, "LC-ωPBE-D3(BJ)": 170.5, "CCSD(T)": 166.7, "ωB97M-V in C-PCM": 158.1}, "energy_without_thermal_terms_by_ωB97M-V_kJ_per_mol": 85.4, "centre": "Si2", "centre's_charge": 1.84, "centre's_neighbours": [{"atoms": "Si2–C5", "group": "CH₃(Si), which leaves", "length_ang": 3.644, "bond_order": 0, "charge": -0.89}, {"atoms": "Si2–O1", "group": "O", "length_ang": 1.546, "bond_order": 1.14, "charge": -1.06, "hydrogen_bonds_accepted": 2, "angle_from_the_leaving_atom": 74}, {"atoms": "Si2–O3", "group": "OH", "length_ang": 1.622, "bond_order": 0.78, "charge": -0.89, "hydrogen_bonds_accepted": 0, "angle_from_the_leaving_atom": 77}, {"atoms": "Si2–O4", "group": "OH", "length_ang": 1.605, "bond_order": 0.83, "charge": -0.92, "hydrogen_bonds_accepted": 0, "angle_from_the_leaving_atom": 137}, {"atoms": "Si2–F8", "group": "F", "length_ang": 2.931, "bond_order": 0.05, "charge": -0.62, "hydrogen_bonds_accepted": 3, "angle_from_the_leaving_atom": 141}]}, "the products' complex"], "barrier_at_25_C_kJ_per_mol": {"ωB97M-V": 183.3, "PBE0-D3(BJ)": 173.7, "r²SCAN-D4": 157.8, "LC-ωPBE-D3(BJ)": 184.9, "CCSD(T)": 195.4, "ωB97M-V in C-PCM": 180.7}}, "net_reaction": {"about": "That bond's reaction with the neutral reagent, between separate molecules in the continuum with no explicit water, each at 1 mol/L but for water, which is pure. Against eight measured equilibria, ωB97M-V's net reactions are 28 kJ/mol (109%) too favourable for the four in which HF replaces a borate's OH, and 6 (47%) off on average for the rest. Against the NBS tables (Wagman et al., J. Phys. Chem. Ref. Data 11, Suppl. 2, 1982), ωB97M-V in SMD hydrates a lone HF 14 kJ/mol (43%) too weakly, and a water 4 kJ/mol (16%) too strongly, which by itself makes the side with HF too high.", "smiles": "F + O[Si](O)(O)C[SiH3] >> C[SiH3] + O[Si](O)(O)F", "free_energy_at_25_C_kJ_per_mol": {"ωB97M-V": -129.9, "PBE0-D3(BJ)": -123.0, "r²SCAN-D4": -136.6, "LC-ωPBE-D3(BJ)": -122.5, "CCSD(T)": -131.2, "ωB97M-V in C-PCM": -133.5}, "energy_without_thermal_terms_by_ωB97M-V_kJ_per_mol": -122.9}, "other_saddles_or_held_points": {"about": "These are the structures' own B3LYP-D4 energies, with no thermal terms, above the reactants' complex. None is on the paths above.", "list": [{"between": ["intermediate 2", "an intermediate with the bond broken and nothing in its place"], "is_a_saddle": true, "energy_kJ_per_mol": 141.6, "changing_bonds_ang": ["O–H 1.39", "F–H 1.22", "O–H 1.14", "O–H 1.08"]}, {"between": ["the reactants' complex", "an intermediate with the bond broken and nothing in its place"], "is_a_saddle": true, "energy_kJ_per_mol": 178.8, "changing_bonds_ang": ["O–H 1.05", "Si–C 1.98", "C–H 1.24", "F–H 1.38", "F–H 1.94", "F–H 1.37"]}]}, "starts_in_the_search": 7311, "series": ["Si–CH₂SiH₃, with OH or F on the centre, in which what changes is the number of F groups on the centre", "Si(OH)₃ bound to a bridging C, in which what changes is the group that leaves", "Si(OH)–CH₂SiH₃, with OH or CH₂SiH₃ on the centre, in which what changes is the number of CH₂SiH₃ groups on the centre", "Si(OH)₃ bound to SiH₃ through a bridge, in which what changes is the bridge", "Si(OH)₃–CH₂SiH₃ with each etchant"], "structures_ang": {"the separate cluster": ["O -1.089 -1.054 -1.231", "Si 0.405 -0.538 -0.759", "O 1.176 -1.625 0.206", "O 1.382 -0.367 -2.080", "C 0.154 1.007 0.211", "Si -0.851 0.900 1.792", "H -1.162 -1.797 -1.848", "H 1.518 -2.446 -0.178", "H 1.048 0.132 -2.840", "H -0.332 1.747 -0.449", "H 1.149 1.413 0.467", "H -0.219 -0.029 2.763", "H -0.950 2.239 2.430", "H -2.228 0.418 1.516"], "the reactants' complex": ["O 0.788 1.108 -1.286", "Si -0.404 0.925 -0.169", "O -1.289 -0.438 -0.420", "O 0.337 0.829 1.310", "C -1.536 2.381 -0.289", "Si -2.438 2.648 -1.908", "F 0.984 -2.644 2.155", "F -0.466 -1.081 3.017", "O 2.762 -0.655 1.468", "O 2.405 -1.094 -1.259", "O 0.250 -2.690 -0.388", "H 1.431 0.355 -1.358", "H -0.805 -1.302 -0.427", "H -0.055 0.219 1.978", "H -2.292 2.293 0.512", "H -0.949 3.291 -0.070", "H -1.482 2.839 -3.030", "H -3.301 3.857 -1.835", "H -3.308 1.489 -2.236", "H 2.270 -1.453 1.760", "H 2.054 0.023 1.428", "H 1.701 -1.770 -1.149", "H 2.714 -0.957 -0.332", "H 0.204 -1.835 2.632", "H -0.096 -3.553 -0.660", "H 0.520 -2.785 0.561"], "saddle 1": ["O -1.492 0.584 -0.484", "Si -0.948 -0.573 0.595", "O -0.836 -2.124 -0.004", "O -2.375 -0.772 1.478", "C 0.172 -0.012 1.968", "Si 1.129 -1.380 2.806", "F 0.914 -0.441 -0.628", "F -3.685 1.654 -0.494", "O -0.145 1.922 -2.437", "O 2.069 1.893 -0.703", "O 0.668 -0.639 -3.224", "H -0.912 1.006 -1.171", "H -0.061 -2.226 -0.577", "H -3.098 -1.217 1.015", "H 0.897 0.731 1.605", "H -0.451 0.475 2.738", "H 1.936 -0.849 3.938", "H 2.063 -2.055 1.868", "H 0.214 -2.415 3.359", "H -2.793 1.203 -0.472", "H 0.657 2.146 -1.915", "H 0.133 1.130 -2.948", "H 1.677 0.985 -0.589", "H 1.900 2.346 0.137", "H 1.548 -0.728 -3.619", "H 0.819 -0.645 -2.240"], "intermediate 1": ["O -0.595 0.891 -1.678", "Si 0.400 0.526 -0.202", "O -0.722 1.357 0.752", "O 0.151 -1.092 -0.573", "C 1.908 1.440 -0.836", "Si 3.055 0.373 -1.854", "F 1.265 0.035 1.284", "F -2.657 -0.166 -2.118", "O -2.509 -2.148 1.928", "O -3.250 0.193 0.553", "O 0.014 -1.577 3.070", "H -0.697 1.836 -1.863", "H -0.480 1.387 1.690", "H -1.628 -1.935 2.305", "H 2.491 1.840 0.008", "H 1.607 2.291 -1.470", "H 4.245 1.141 -2.313", "H 2.374 -0.157 -3.065", "H 3.553 -0.789 -1.069", "H -1.696 0.319 -1.921", "H -2.777 -1.339 1.436", "H 0.530 -1.702 0.075", "H -2.405 0.678 0.689", "H -3.228 -0.009 -0.406", "H 0.513 -1.002 2.449", "H 0.536 -2.392 3.127"], "saddle 2": ["O -1.400 -2.949 1.005", "Si -1.105 -1.598 0.125", "O -1.618 -0.161 0.739", "O 0.303 -1.590 -0.732", "C 0.547 -0.929 2.286", "Si 1.651 0.517 2.276", "F -2.022 1.150 -3.064", "F -2.140 -1.835 -1.102", "O 1.212 2.084 -1.323", "O 0.555 0.001 -3.040", "O -1.470 2.009 -0.895", "H -0.927 -2.987 1.851", "H -0.897 -0.107 1.468", "H 1.098 -1.395 -0.211", "H 1.123 -1.849 2.071", "H 0.055 -1.064 3.267", "H 0.911 1.795 2.518", "H 2.298 0.683 0.929", "H 2.821 0.594 3.223", "H 1.112 1.349 -1.978", "H 1.672 1.679 -0.568", "H 0.455 -0.640 -2.304", "H -0.355 0.322 -3.202", "H -1.816 1.532 -2.117", "H -0.486 2.135 -0.961", "H -1.578 1.254 -0.261"], "the products' complex": ["O -0.142 -2.018 -0.938", "Si 0.944 -1.763 0.240", "O 2.415 -1.485 -0.396", "O 0.538 -0.671 1.360", "C -2.579 0.637 0.103", "Si -3.011 -0.569 1.464", "F 0.967 -3.181 1.016", "F 1.408 1.665 1.029", "O 3.740 0.606 0.628", "O -0.422 -0.018 -2.673", "O 0.889 2.033 -1.486", "H -0.273 -1.287 -1.606", "H 2.982 -0.770 0.007", "H 0.847 0.288 1.250", "H -1.489 0.760 0.030", "H -2.953 0.277 -0.869", "H -4.489 -0.681 1.607", "H -2.472 -0.119 2.775", "H -2.488 -1.932 1.191", "H 1.094 1.903 -0.517", "H 4.180 0.442 1.476", "H 2.906 1.107 0.852", "H -1.355 0.244 -2.698", "H -3.031 1.621 0.304", "H 0.046 0.746 -2.241", "H 1.749 2.165 -1.911"], "saddle 3": ["O 1.556 0.495 0.153", "Si 0.173 1.222 0.601", "O -0.173 1.067 2.167", "O 0.161 2.811 0.234", "C -1.258 0.367 -0.417", "Si -2.087 -0.469 -1.944", "F 0.309 -1.187 3.123", "F -0.268 1.912 -2.262", "O 2.106 0.719 -2.658", "O 2.538 -1.304 1.815", "O -0.754 -2.477 1.083", "H 1.983 -0.189 0.755", "H -1.689 -2.641 1.274", "H 0.084 2.958 -0.733", "H -2.136 0.779 0.107", "H -0.958 -0.618 0.004", "H -2.977 -1.516 -1.399", "H -1.028 -1.068 -2.781", "H -2.870 0.538 -2.687", "H -0.749 1.062 -1.322", "H 1.243 1.192 -2.687", "H 2.171 0.503 -1.708", "H 3.271 -0.957 2.346", "H 1.748 -1.323 2.425", "H 0.001 0.163 2.612", "H -0.398 -2.038 1.899"], "intermediate 2": ["O 2.305 1.277 0.815", "Si 1.517 0.281 -0.119", "O 1.038 -1.139 0.351", "O 1.818 0.513 -1.682", "C -1.903 -0.119 -1.557", "Si -1.365 1.416 -0.677", "F 1.987 1.461 3.141", "F 0.559 -2.948 -1.082", "O -1.182 -1.136 2.091", "O 1.185 -1.498 -3.277", "O -0.598 1.199 3.513", "H 2.159 1.352 1.928", "H 0.386 1.309 3.421", "H 1.566 -0.212 -2.334", "H -2.885 0.064 -2.025", "H -1.186 -0.391 -2.345", "H -2.217 1.818 0.462", "H -1.055 2.561 -1.559", "H -0.025 1.151 0.026", "H -2.000 -0.958 -0.852", "H -0.405 -1.202 1.497", "H -1.006 -0.325 2.620", "H 0.895 -2.152 -2.599", "H 0.394 -1.316 -3.808", "H 0.772 -2.118 -0.413", "H -0.754 1.111 4.465"], "saddle 4": ["O 0.985 0.597 -0.108", "Si -0.457 0.048 -0.195", "O -1.332 -0.307 1.125", "O -1.082 -0.662 -1.490", "C -0.711 3.274 1.483", "Si -1.152 3.055 -0.302", "F 2.064 -3.020 -1.440", "F 0.534 -2.671 0.263", "O 2.139 -1.083 1.828", "O -1.743 -3.149 -0.967", "O 2.792 -0.356 -1.939", "H 1.369 -2.869 -0.670", "H 2.624 -1.314 -1.850", "H -1.472 -1.583 -1.372", "H -1.482 2.824 2.128", "H -0.651 4.350 1.712", "H -1.375 1.565 -0.586", "H -2.473 3.616 -0.668", "H -0.111 3.459 -1.268", "H 0.261 2.811 1.707", "H 1.898 -0.335 1.240", "H 1.621 -1.811 1.426", "H -0.934 -3.155 -0.397", "H -2.491 -3.258 -0.359", "H -0.976 -0.071 1.996", "H 2.155 0.044 -1.298"]}, "run_times": ["search by a learned potential (OrbMol-v2) plus a model of solvation (26 atoms): 953 s on 32 vCPUs (AMD EPYC).", "convergence of saddles, with the descents to their ends, by B3LYP-D4 in C-PCM water, in PySCF, 6 runs (26 atoms): 333 to 954 s each on 8 vCPUs (AMD EPYC).", "relaxation of the lowest candidates by B3LYP-D4 in C-PCM water, in PySCF, 5 runs (26 atoms): 260 to 511 s each on 8 vCPUs (AMD EPYC).", "vibrations by B3LYP-D4 in C-PCM water, in PySCF, 9 runs (26 atoms): 646 to 801 s each on 16 vCPUs (AMD EPYC, Intel Xeon).", "def2-TZVPD single points in PySCF, in four functionals in SMD water, and in ωB97M-V also in C-PCM and a vacuum, 16 runs (2 to 26 atoms): 11 to 902 s each on 4 vCPUs (AMD EPYC, Intel Xeon).", "search by a learned potential (OrbMol-v2) plus a model of solvation, 3 runs (12 to 14 atoms): 36 to 333 s each on 16 vCPUs (AMD EPYC).", "relaxation of the lowest candidates by B3LYP-D4 in C-PCM water, in PySCF, 8 runs (2 to 14 atoms): 12 to 429 s each on 4 vCPUs (AMD EPYC, Intel Xeon).", "vibrations by B3LYP-D4 in C-PCM water, in PySCF, 7 runs (2 to 14 atoms): 7 to 440 s each on 4 vCPUs (AMD EPYC, Intel Xeon).", "search by a learned potential (OrbMol-v2) plus a model of solvation, 3 runs (2 to 8 atoms): 11 to 142 s each on 4 vCPUs (AMD EPYC, Intel Xeon)."]}